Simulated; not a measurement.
{"formula": "YSbO2S", "space_group": "P2_1/m", "property": "refractive index and optical absorption", "method": {"name": "r²SCAN by independent particles, moved to HSE06's gap, without excitons, local fields, phonons or spin–orbit coupling", "program": "dft", "known_error": "In our tests on 54 crystals with direct gaps over 1.2 eV, it missed the refractive index measured below the gap by 3% on average, while Abbe numbers were about a quarter too high, and absorption near the edge was often only half the measured."}, "notes": ["If p, d or f levels of Sb form a band edge, spin–orbit coupling mixes them, which can brighten a weak or forbidden transition, though not one that parity forbids.", "The onsets share the error of HSE06's gap. In our tests on 150 semiconductors to which it gave 1 to 4 eV, HSE06 missed the measured gap by 0.3 eV on average, and was up to about 1 eV too narrow in ionic ones.", "Coordinates of k are in the reciprocal axes of the conventional cell.", "The remaining notes are on the crystal's structure and ground state.", "The gap in r²SCAN is typically 20 to 30% too narrow, by our tests."], "structure": {"cell": {"a": 6.267, "b": 3.899, "c": 7.572, "beta": 105.17}, "sites": [["Y", "2e", 0.2056, 0.25, 0.4314], ["Sb", "2e", 0.1805, 0.25, 0.9067], ["O", "2e", 0.9865, 0.25, 0.6451], ["O", "2e", 0.9877, 0.25, 0.1068], ["S", "2e", 0.5721, 0.25, 0.3129]], "relaxed_in": "r²SCAN", "starting_structure": "a calculated one from the Alexandria database"}, "values": {"refractive_index_at_long_wavelengths": 2.39, "electronic_permittivity": 5.69, "refractive_index_at_589_nm": 2.51, "refractive_index_at_589_nm_by_polarisation": {"at 38° from a": 2.41, "along b": 2.49, "at 23° from c": 2.63}, "birefringence_at_long_wavelengths": 0.173, "birefringence_at_589_nm": 0.215, "abbe_number": 14, "onset_of_direct_absorption_at_1_per_μm_eV": 3.57, "onset_above_band_gap_eV": 0.75, "onset_of_direct_absorption_at_10_per_μm_eV": 3.83, "direct_absorption_at_589_nm_per_μm": 0, "efficiency_of_an_ideal_solar_cell_0.5_μm_thick_by_direct_absorption_percent": 0.8}, "ground_state": {"method": "r²SCAN", "program": "dft", "energy_above_hull_meV_per_atom": 85, "magnetic_order": "none"}, "notes_on_the_results": {"notes": ["Every transition is moved up by 0.51 eV, which makes the least direct gap 3.47 eV, as in HSE06. The band gap in HSE06 is 2.82 eV, and without phonons nothing is absorbed between the two.", "The transition across r²SCAN's least direct gap, at the zone-boundary point k = (0, 0, 0.5), is forbidden or nearly so: its Kane energy 2|p|²/m is under 0.01 eV. The first transition at that point whose mean Kane energy is 1 eV or more lies 0.41 eV higher.", "The polarisations' onsets lie close together: their spread, from where one reaches 1 per μm to where all do, is 0.03 eV.", "Up to 10 eV, the mean ε₂, smoothed by 0.1 eV, has peaks of 8.2 at 5.0 eV and 5.6 at 8.3 eV.", "Sunlight (AM1.5G) offers 2.9 mA/cm² above the band gap of 2.82 eV, of which a film 500 nm thick on a mirror, with no reflection at its front, absorbs 0.4 by direct transitions. With only the radiative loss of a perfect absorber with that gap, a film's efficiency would be 0.8%. With so indirect a gap a real film also absorbs with a phonon's help, as silicon does, and could be far more efficient."]}, "run_times": {"this_property": ["HSE06 single point with band energies (10 atoms, 50 k-points, bands at 6 k-points): 15 s on 16 vCPUs (AMD EPYC).", "r²SCAN single point with independent-particle optics (10 atoms, 96 k-points, 48-point k-mesh for the optics, 90 bands, k·p interpolation between the k-points): 45 s on 4 vCPUs (AMD EPYC).", "r²SCAN single point with independent-particle optics (10 atoms, 96 k-points, 1 k-point for the optics, 28 empty bands): 14 s on 4 vCPUs (AMD EPYC).", "Together these used 7.9 vCPU-minutes."]}}